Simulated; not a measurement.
{"formula": "CaTiSiO5", "space_group": "C2/c", "property": "the elastic constants, and the bulk, shear and Young's moduli, in HSE06+D3", "method": {"name": "small strains in HSE06, starting from the crystal as relaxed in HSE06+D3", "program": "dft", "run_in": "HSE06+D3", "as_run": ["The DFT code strained the relaxed crystal in HSE06+D3. Its stresses are corrected for a coarse k-mesh by runs of r²SCAN+rVV10."], "by_quantity": ["bulk modulus: HSE06+D3, Hill's mean"], "in_general": "The crystal is relaxed in HSE06, with D3 dispersion if its ground state is in HSE06+D3 or has layers, chains or molecules, and strained slightly along each independent direction, in its magnetic order. Each cell's atoms are relaxed on a coarse k-mesh, and r²SCAN's change of stress on a fine one corrects for that, except in magnetic, correlated or nearly gapless insulators. The moduli are Hill's means at 0 K. The DFT code relaxes the crystal and each strained cell's atoms, and gives the stresses. Our own scripts combine them and fit the constants."}, "notes": ["The DFT code strained the relaxed crystal in HSE06+D3. Its stresses are corrected for a coarse k-mesh by runs of r²SCAN+rVV10."], "structure": {"cell": {"a": 6.505, "b": 8.631, "c": 6.967, "beta": 113.64}, "sites": [["Ca", "4e", 0, 0.3304, 0.25], ["Ti", "4a", 0, 0, 0], ["Si", "4e", 0, 0.6812, 0.25], ["O", "4e", 0, 0.0708, 0.25], ["O", "8f", 0.1026, 0.2118, 0.6168], ["O", "8f", 0.1851, 0.4351, 0.9123]], "relaxed_in": "HSE06+D3", "starting_structure": "a calculated one from the Materials Project"}, "values": {"bulk_modulus_in_HSE06+D3_in_GPa": 143, "shear_modulus_in_HSE06+D3_in_GPa": 77, "Young's_modulus_in_HSE06+D3_in_GPa": 195}, "notes_on_the_results": {"notes": ["Elastic constants in GPa (atoms relaxed under strains of about 1%, x along a and y in the plane of a and b): C₁₁ = 222, C₁₂ = 83.8, C₁₃ = 67.9, C₂₂ = 347, C₂₃ = 95.0, C₃₃ = 269, C₄₄ = 53.7, C₅₅ = 111, C₆₆ = 72.4, C₁₅ = 51.6, C₂₅ = 8.0, C₃₅ = −19.3, C₄₆ = 29.7.", "A polycrystal, by Hill's mean: bulk modulus 143 GPa, shear modulus 76.6 GPa, Young's modulus 195 GPa, Poisson's ratio 0.27.", "Held at the hybrid's lattice and not its own, and with its atoms relaxed, r²SCAN+rVV10 gives a bulk modulus of 149 GPa and a shear modulus of 67.4 GPa."]}, "run_times": {"this_calculation": ["r²SCAN+rVV10 relaxation in a fixed cell for the elastic constants, 9 runs (16 atoms, 96 k-points): from 6 s (4 steps) to 50 s (6 steps) on 16 vCPUs, summing to 3.0 min.", "HSE06+D3 relaxation in a fixed cell for the elastic constants, 8 runs (16 atoms, 3×3×3 k-mesh): from 10 s (3 steps) to 24 s (4 steps) on 16 vCPUs, summing to 2.2 min.", "r²SCAN+rVV10 single point for the elastic constants, 12 runs (16 atoms): from 7 s (3×3×3 k-mesh) to 16 s (96 k-points) on 4 vCPUs (Intel Xeon), summing to 2.1 min.", "r²SCAN+rVV10 single point for the elastic constants, 4 runs (16 atoms, 96 k-points): 5 s each on 16 vCPUs (AMD EPYC), summing to 20 s.", "Together these used 97 vCPU-minutes."]}}